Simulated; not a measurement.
{"formula": "RbMgF3", "space_group": "P6_3/mmc", "property": "refractive index and optical absorption", "method": {"name": "r²SCAN by independent particles, moved to HSE06's gap, without excitons, local fields, phonons or spin–orbit coupling", "program": "dft", "known_error": "In our tests on 54 crystals with direct gaps over 1.2 eV, it missed the refractive index measured below the gap by 3% on average, while Abbe numbers were about a quarter too high, and absorption near the edge was often only half the measured."}, "notes": ["The onsets rest on HSE06's gap, which is too narrow in such halides, and leave out excitons, which lower a real edge and so take back part of that error. In our tests on five, that gap lay from 1.5 eV under the measured edge of absorption to 0.3 above it.", "The remaining notes are on the crystal's structure and ground state.", "The gap of a halide in r²SCAN is typically 25 to 35% too narrow, by our tests."], "values": {"refractive_index_at_long_wavelengths": 1.44, "electronic_permittivity": 2.07, "refractive_index_at_589_nm": 1.44, "birefringence_at_long_wavelengths": 0.001, "birefringence_at_589_nm": 0.001, "abbe_number": 120, "onset_of_direct_absorption_at_1_per_μm_eV": 9.42, "onset_above_band_gap_eV": 0.12, "onset_of_direct_absorption_at_10_per_μm_eV": 10.25, "direct_absorption_at_589_nm_per_μm": 0, "efficiency_of_an_ideal_solar_cell_0.5_μm_thick_by_direct_absorption_percent": 0.0}, "structure": {"cell": {"a": 5.827, "c": 14.191}, "sites": [["Rb", "2b", 0, 0, 0.25], ["Rb", "4f", "1/3", "2/3", 0.0977], ["Mg", "2a", 0, 0, 0], ["Mg", "4f", "1/3", "2/3", 0.6528], ["F", "6h", 0.5202, 0.0404, 0.25], ["F", "12k", 0.1659, 0.3318, 0.5797]], "relaxed_in": "r²SCAN", "starting_structure": "a calculated one from the Materials Project"}, "ground_state": {"method": "r²SCAN", "program": "dft", "energy_above_hull_meV_per_atom": 0, "magnetic_order": "none"}, "notes_on_the_results": {"notes": ["Every transition is moved up by 1.30 eV, which makes the least direct gap 9.30 eV, as in HSE06. That is also its band gap.", "The transition across r²SCAN's least direct gap, at Γ, is forbidden or nearly so: its Kane energy 2|p|²/m is under 0.01 eV. The first transition at that point whose mean Kane energy is 1 eV or more lies 0.06 eV higher.", "Some polarisation reaches 1 per μm at 9.39 eV, and at 9.68 eV all of them do, a spread of 0.29 eV. By axis, it is first reached at 9.39 eV across c and 9.68 eV along c.", "Up to 16 eV, the mean ε₂, smoothed by 0.1 eV, has a peak of 2.4 at 13.1 eV."]}, "run_times": {"this_property": ["HSE06 single point with band energies (30 atoms, 32 k-points, bands at 2 k-points): 40 s on 16 vCPUs (AMD EPYC).", "r²SCAN single point with independent-particle optics (30 atoms, 50 k-points, 229 bands, k·p interpolation between the k-points): 2.3 min on 4 vCPUs (AMD EPYC).", "r²SCAN single point with independent-particle optics (30 atoms, 50 k-points, 1 k-point for the optics, 72 empty bands): 24 s on 4 vCPUs (AMD EPYC).", "Together these used 21 vCPU-minutes."]}}